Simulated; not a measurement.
{"formula": "BaZnPF", "space_group": "P4/nmm", "property": "elastic stiffness", "method": {"name": "r²SCAN, from the stresses under strains of about 1% with the atoms relaxed, at 0 K", "program": "dft", "known_error": "In our tests of r²SCAN on semiconductors and insulators without moments, the bulk modulus was typically 6% from the measured one (167 crystals), and the shear modulus 4%, mostly too high (57)."}, "notes": ["The constants are the independent ones, in Voigt's notation, with x along a and y in the plane of a and b.", "The first three moduli are a polycrystal's, as Hill's means of Reuss's and Voigt's bounds, and they give the sound speeds and the Debye temperature. The hydrostatic bulk modulus is a single crystal's, in the limit of zero pressure. The minimum conductivity is Cahill's estimate of what vibrations alone would carry in the same solid fully disordered, at high temperature, and isn't the crystal's.", "An elastically stable crystal can still have unstable vibrations."], "structure": {"origin_choice": 2, "cell": {"a": 4.141, "c": 9.497}, "sites": [["Ba", "2c", 0.25, 0.25, 0.3312], ["Zn", "2a", 0.75, 0.25, 0], ["P", "2c", 0.25, 0.25, 0.8531], ["F", "2b", 0.75, 0.25, 0.5]], "relaxed_in": "r²SCAN", "starting_structure": "a measured one from the Crystallography Open Database"}, "values": {"bulk_modulus_GPa": 60.1, "shear_modulus_GPa": 34.2, "young_modulus_GPa": 86.2, "poisson_ratio": 0.26, "elastically_stable": true, "elastic_constants_GPa": {"C11": 118, "C12": 29.0, "C13": 40.5, "C33": 88.0, "C44": 37.3, "C66": 28.4}, "density_g_per_cm3": 5.15, "hydrostatic_bulk_modulus_GPa": 59.9, "bulk_modulus_bounds_GPa": [59.9, 60.3], "shear_modulus_bounds_GPa": [33.5, 34.8], "universal_anisotropy_index": 0.2, "bulk_over_shear_modulus": 1.76, "young_moduli_along_x_y_z_GPa": [97.8, 97.8, 65.6], "linear_compressibilities_along_x_y_z_per_TPa": [4.94, 4.94, 6.81], "longitudinal_sound_speed_km_per_s": 4.53, "transverse_sound_speed_km_per_s": 2.58, "mean_sound_speed_km_per_s": 2.86, "debye_temperature_K": 312, "minimum_lattice_thermal_conductivity_W_per_m_K": 0.72}, "ground_state": {"method": "r²SCAN", "program": "dft", "energy_above_hull_meV_per_atom": 0, "magnetic_order": "none"}, "notes_on_the_results": {"notes": ["The remaining notes are on the crystal's structure and ground state.", "At its size, the gap in r²SCAN is typically 20 to 40% too narrow, by our tests, and can be under half the real one."]}, "run_times": {"this_property": ["r²SCAN relaxation in a fixed cell for the elastic constants, 4 runs (8 atoms, 294 k-points, 3 steps): 7 to 11 s each on 16 vCPUs (AMD EPYC), summing to 37 s."]}}